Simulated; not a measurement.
{"formula": "FeNi3Rh2", "space_group": "C2/m", "property": "plasma frequency and Fermi velocity", "method": {"name": "r²SCAN", "program": "The DFT code and BoltzTraP2 26.3.1", "known_error": "In our tests on 28 metals, its plasma frequencies missed the measured ones by 13% in the median and were mostly too high, most of all in the magnets Fe and FeSn, at 1.7 and 2.6 times the measured."}, "notes": ["BoltzTraP2 interpolated the bands from 2066 irreducible k-points. The sums over the Fermi surface are at 300 K, without spin–orbit coupling. The plasma frequency is Drude's, unscreened. All electrons are taken to have one mean free path λ, which isn't calculated. Correlations that make electrons heavier are left out.", "These are the figures of the magnetic order that is given, and can change much with that order.", "The remaining notes are on the crystal's structure and ground state.", "r²SCAN puts the magnetic metals Cr, Fe and Co too low in energy beside many of their compounds, so one that has been made can seem unstable, most of all where that element is among its competing phases.", "r²SCAN can give a metal moments that are too large, or that the real one lacks, and can choose the wrong order."], "structure": {"cell": {"a": 12.561, "b": 2.623, "c": 4.446, "beta": 95.69}, "sites": [["Fe", "2a", 0, 0, 0], ["Ni", "2d", 0, 0.5, 0.5], ["Ni", "4i", 0.1629, 0, 0.3928], ["Rh", "4i", 0.3356, 0, 0.1166]], "relaxed_in": "r²SCAN", "starting_structure": "a calculated one from the Alexandria database"}, "values": {"plasma_frequency_eV": 4.75, "rms_fermi_velocity_1e5_m_per_s": 3.62, "resistivity_times_mean_free_path_1e-16_ohm_m2": 9.57, "lowest_plasma_frequency_eV": 3.86, "highest_plasma_frequency_eV": 5.94, "resistivity_times_mean_free_path_along_best_axis_1e-16_ohm_m2": 6.23, "resistivity_times_mean_free_path_along_worst_axis_1e-16_ohm_m2": 14.7, "spin_polarisation_of_current_percent": 27}, "ground_state": {"method": "r²SCAN", "program": "dft", "energy_above_hull_meV_per_atom": 65, "magnetic_order": "ferromagnetic"}, "notes_on_the_results": {"notes": ["The plasma frequency is 5.94 eV along b, 4.17 at 22° from c and 3.86 at 8° from [101], with a root mean square of 4.75.", "The resistivity times λ is 6.23 × 10⁻¹⁶ Ω m² along b, 11.8 at 11° from c and 14.7 at 11° from the normal to the bc plane, with a harmonic mean of 9.57.", "The mean plasma frequency is 3.78 eV for the majority spin and 2.86 eV for the minority spin, which add in squares. In these sums the two spins have 0.19 and 0.61 states per eV and atom, with root-mean-square velocities of 5.92 and 2.50 × 10⁵ m/s. With one relaxation time, the current's spin polarisation is 27%, in favour of the majority spin."]}, "run_times": {"this_property": ["r²SCAN single point with band energies, 9 runs (6 atoms, 1,200 k-points, spin-polarised): from 14 s (bands at 320 k-points) to 28 s (bands at 517 k-points) on 16 vCPUs (AMD EPYC), summing to 3.2 min.", "BoltzTraP2, band interpolation and Boltzmann transport, 3 runs (6 atoms, 20 bands): from 21 s (819 irreducible k-points) to 45 s (2,066 irreducible k-points) on 4 vCPUs (AMD EPYC), summing to 90 s.", "Together these used 58 vCPU-minutes."]}}